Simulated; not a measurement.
{"formula": "ZnSiAsP", "space_group": "I2_12_12_1", "property": "point defect", "of": {"defect": "Nb on Si's site"}, "method": {"name": "r²SCAN supercell at one k-point, searched from several starting structures in PBEsol, corrected for its size, and set against HSE06's band edges", "program": "VASP 6.6.1, with our DFT code for the band edges and the permittivity, and pydefect 0.10.1 for the correction"}, "notes": ["Where Nb has a partly filled d or f shell, its levels are less sure, since r²SCAN misplaces such a shell.", "Each charge's spin was chosen at a k-point that splits degenerate levels, and in PBEsol unless another came close there, so a higher one may be the true one. Only the nearest neighbours are listed, so longer bonds may be left out.", "The remaining notes are on the crystal's structure and ground state.", "The gap in r²SCAN is typically 20 to 30% too narrow, by our tests."], "caution": "Some of these results are doubtful; see the notes after them.", "structure": {"cell": {"a": 5.471, "b": 5.509, "c": 10.694}, "sites": [["Zn", "4c", 0, 0.25, 0.1175], ["Si", "4c", 0, 0.25, 0.6213], ["As", "4a", 0.26, 0, 0.25], ["P", "4b", 0.25, 0.5197, 0]], "relaxed_in": "r²SCAN", "starting_structure": "a calculated one from the Materials Project"}, "values": {"host_band_gap_eV": 1.81, "stable_charges": [1, 0, -1], "transition_levels": [{"charges": "+1/0", "above_valence_band_eV": 0.63, "below_conduction_band_eV": 1.19}, {"charges": "0/-1", "above_valence_band_eV": 1.38, "below_conduction_band_eV": 0.44}], "formation_energy_with_fermi_level_at_valence_band_top_eV": {"+1": 1.58, "0": 2.21, "-1": 3.59, "-2": 6.09}, "formation_energy_with_fermi_level_in_mid_gap_eV": 2.21, "growth_for_these_energies": {"favours_the_defect": "most", "chemical_potentials_from_elements_at_0_K_eV": {"Nb": -1.74, "Si": -0.45}, "in_equilibrium_with": ["the phases into which the crystal would decompose, in its place", "solid ZnSiAs₂ from the Materials Project", "solid ZnSiP₂ from the Materials Project", "solid Zn₃As₂ from the Materials Project", "solid ZnAs₂ from the Materials Project", "solid NbP from the Materials Project"]}, "unpaired_electrons": {"+1": 0, "0": 1, "-1": 2}, "capture_of_a_carrier": {"charge_before": 1, "captures": "electron", "zero_phonon_line_eV": 1.19, "relaxation_energy_eV": 0.08, "mean_phonon_energy_meV": null, "huang_rhys_factor": null, "classical_barrier_to_nonradiative_capture_eV": null, "emission_peak_if_radiative_eV": 1.1, "emission_width_at_300_K_eV": 0.15}}, "ground_state": {"method": "r²SCAN", "program": "our DFT code", "energy_above_hull_meV_per_atom": 8, "magnetic_order": "none"}, "notes_on_the_results": {"notes": ["Charges from +1 to −3 were calculated, in a supercell of 48 atoms whose images lie 10.2 Å apart. There, at one mean-value k-point, away from Γ, VASP relaxed 20 defect structures with PBEsol, and then, with r²SCAN, the best at each charge that the defect held. A relaxation stops, often at its first step in the second functional, once it is predicted to gain under 4 meV more in the first or 8 meV in the second, and that gain is counted. One that runs out of steps may have up to 50 meV left. The size correction (after Kumagai and Oba) uses a static permittivity of 11.9.", "Aligned by the mean electrostatic potential, HSE06's valence-band top lies 0.27 eV below r²SCAN's, and its conduction-band bottom 0.13 eV above r²SCAN's, whose gap is 1.41 eV with the supercell's settings. Unless it is said below, a deep level stays put while those edges move, so its depth changes by that edge's shift.", "At a charge of +1, it has 2 P at 2.41 Å and 2 As at 2.47 Å, where Si had 2 P at 2.27 Å and 2 As at 2.35 Å. At a charge of 0, with one unpaired electron and 82% of the atoms' spin on one Nb, it has 2 P at 2.42 Å and 2 As at 2.50 Å, where Si had 2 P at 2.27 Å and 2 As at 2.35 Å. At a charge of −1, with two unpaired electrons and 83% of the atoms' spin on one Nb, it has 2 P at 2.43 Å and 2 As at 2.50 Å, where Si had 2 P at 2.27 Å and 2 As at 2.35 Å.", "These energies put the crystal 8 meV per atom above its competing phases of other formulas, which is within the functional's error, so it is taken as level with them, which narrows the chemical potentials' range or fixes them.", "At a charge of +1 the defect can capture an electron from the conduction-band bottom, which frees 1.19 eV. The atoms then move, by 1.3 amu^½ Å in mass-weighted distance, and give 0.08 eV to phonons, so the emission peaks at 1.10 eV. Of that relaxation, 0.03 eV is the correction for the cell's size, mostly for the ions' polarisation beyond it. The motion and its forces are only those within the cell. They relax too little within the cell for the phonons' energy to be told from noise, but by a classical estimate the band is 0.15 eV wide at half its height at 300 K. As it came, that energy is 33 meV, for a Huang–Rhys factor of 2.5, which is only for information. The two states' parabolas cross 3.7 eV up, which is the classical barrier to capture without light. Any error in HSE06's gap passes into these energies. With so little relaxation the barrier can't be told from noise either. In our tests in GaN, this method's emission peaks were 0.15 to 0.9 eV too low.", "With the Fermi level at the valence-band top, the formation energy is 8.91 eV at a charge of −3. By these runs that charge is never stable, and in a larger cell the defect may not keep it."], "on_the_method": {"known_error": "Twenty donors' levels were 0.15 eV from measured ones on average, but the seven deeper than 0.1 eV were 0.4 off and the worst 1.4; formation energies were 0.5 eV off for Schottky and Frenkel pairs, nearly all in halides, and a like calculation of neutral oxygen vacancies was 0.8 eV off."}}, "run_times": {"this_property": ["Our DFT code, r²SCAN single point (8 atoms, 72 k-points): 11 s on 4 vCPUs (Intel Xeon Platinum 8259CL).", "Our DFT code, HSE06 single point with band energies (8 atoms, 5×5×5 k-mesh, bands at 3 k-points): 69 s on 16 vCPUs (AMD EPYC).", "Our DFT code, r²SCAN single point with band energies (8 atoms, 128 k-points, bands at 4 k-points): 10 s on 4 vCPUs (AMD EPYC).", "Our DFT code, r²SCAN DFPT Γ-point phonons, permittivity and Born charges with their ground state (8 atoms, 128 k-points, 432-point k-mesh for the density and further k-points of its own for the field's response): 43 s on 16 vCPUs (AMD EPYC).", "pydefect, finite-size charge corrections, 25 runs: 2 to 3 s each on 4 vCPUs, summing to 53 s.", "Its runs, timed or not, include those on the perfect crystal, and any on an element, but not those behind its hull of competing phases."]}}